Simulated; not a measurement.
{"formula": "Ca2NpMoO6", "space_group": "P2_1/c", "property": "electric field gradients and quadrupole couplings", "method": {"name": "r²SCAN+U (U = 1 eV on Np and 2.7 eV on Mo)", "program": "dft", "known_error": "In our tests on 74 crystals, none a known magnet or with a U, 83 quadrupole couplings lay typically 10% from the measured ones, but small ones can be far off, and in four salts with nearly degenerate d orbitals Fe's Mössbauer splittings were mostly 1.6 to 3 times too large."}, "notes": ["The gradients are for atoms at rest. Vzz is the tensor's principal value of largest size. A coupling is the size of eQVzz/h, for the isotope's tabulated quadrupole moment Q (Stone, IAEA, INDC(NDS)-0833, 2021). A site's number counts its element's sites in the structure's order.", "Spin–orbit coupling is left out, which can move the gradients at and beside Np. In our tests it moved some heavy elements' by next to nothing, and Bi's in Bi₂Se₃ by over half.", "The gradients are those of the magnetic state, whose order, uneven filling of the orbitals or slight distortion can give a site a gradient or an asymmetry that the structure's symmetry forbids. Where it makes a site's atoms differ, the largest is given. An NQR line leaves out the hyperfine field of that order, which would split it.", "The remaining notes are on the crystal's structure and ground state.", "The ground state's moments on neptunium are the spins alone, without the orbital moments that spin–orbit coupling brings. The real moments on neptunium, and their order, may be quite different, or they may vanish.", "The gap in r²SCAN+U may be too narrow, but a U on Mo or W can also open a gap in a crystal that is really a metal.", "r²SCAN+U can choose the wrong magnetic order, or give one to a crystal that really has none."], "caution": "Some of these results are doubtful; see the notes after them.", "values": {"sites": {"Ca": {"Vzz_1e21_V_per_m2": -2.85, "asymmetry": 0.53, "isotope": "43Ca", "quadrupole_coupling_size_MHz": 2.81, "highest_NQR_line_MHz": 0.584}, "Np": {"Vzz_1e21_V_per_m2": null}, "Mo": {"Vzz_1e21_V_per_m2": 1.42, "asymmetry": 0.63, "isotope": "95Mo", "quadrupole_coupling_size_MHz": 0.754, "highest_NQR_line_MHz": 0.212}, "O1": {"Vzz_1e21_V_per_m2": 2.96, "asymmetry": 0.14, "Vzz_axis": "towards a neighbouring Mo", "isotope": "17O", "quadrupole_coupling_size_MHz": 1.83, "highest_NQR_line_MHz": 0.547}, "O2": {"Vzz_1e21_V_per_m2": 2.44, "asymmetry": 0.74, "Vzz_axis": "at 15° to its shortest bond (to Mo)", "isotope": "17O", "quadrupole_coupling_size_MHz": 1.51, "highest_NQR_line_MHz": 0.416}, "O3": {"Vzz_1e21_V_per_m2": 2.34, "asymmetry": 0.92, "Vzz_axis": "at 15° to its shortest bond (to Mo)", "isotope": "17O", "quadrupole_coupling_size_MHz": 1.45, "highest_NQR_line_MHz": 0.388}}}, "structure": {"cell": {"a": 5.607, "b": 5.847, "c": 9.805, "beta": 124.42}, "sites": [["Ca", "4e", 0.2659, 0.0558, 0.7503], ["Np", "2a", 0, 0, 0], ["Mo", "2d", 0.5, 0, 0.5], ["O", "4e", 0.136, 0.0519, 0.2529], ["O", "4e", 0.2558, 0.6967, 0.0612], ["O", "4e", 0.3685, 0.1991, 0.0609]], "relaxed_in": "r²SCAN+U (U = 1 eV on Np and 2.7 eV on Mo)", "starting_structure": "a calculated one from the Alexandria database"}, "ground_state": {"method": "r²SCAN+U", "program": "dft", "energy_above_hull_meV_per_atom": 58, "magnetic_order": "ferromagnetic"}, "notes_on_the_results": {"notes": ["In 10²¹ V/m², Vzz comes out as +11.9 (asymmetry 0.41) at Np. That isn't given as a value, since the f shell may be partly filled, and this calculation can't be relied on for which of its orbitals are filled.", "By Löwdin's projections, O1's p orbital along the axis of Vzz holds 1.58 electrons, and the two across it 1.68 each on average; O2's p orbital along the axis of Vzz holds 1.58 electrons, and the two across it 1.67 each on average; O3's p orbital along the axis of Vzz holds 1.58 electrons, and the two across it 1.67 each on average. These counts move charge from anions to cations, so they compare only between sites with like neighbours, and to about 0.03 electron. In our tests an imbalance of under 0.2 electron followed the gradient poorly.", "Where the asymmetry is near 1, Vzz's sign and axis say little.", "The remaining notes are on the crystal's structure and ground state.", "The electrons with a U may settle in several states, and this is the lowest that a search found in this cell."]}, "run_times": {"this_property": ["r²SCAN+U single point with electric field gradients (20 atoms, 160 k-points, spin-polarised): 28 s on 16 vCPUs (AMD EPYC).", "r²SCAN+U single point (20 atoms, 160 k-points, spin-polarised): 70 s on 16 vCPUs (Intel Xeon).", "Together these used 26 vCPU-minutes."]}}